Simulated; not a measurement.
{"title": "First ligand exchange, on hydroxylated hexagonal La₂O₃(0001), with 10.0 OH per nm²: ZnEt₂ binds at O–H and loses Et as C₂H₆", "sort": "first ligand exchange", "process": "Steps of this sort occur in a precursor's half-cycle of atomic layer deposition. These molecules and this surface are one of many combinations that were calculated for comparison, and need not be a working process.", "equation": "O–H* + ZnEt₂ → O–ZnEt* + C₂H₆", "notation": "A star marks what is bound to the surface. Et is ethyl.", "surface": "hydroxylated hexagonal La₂O₃(0001), with 10.0 OH per nm²", "molecules": ["ZnEt₂, diethylzinc (DEZ)", "C₂H₆, ethane"], "series": [{"series": "on several surfaces: ZnEt₂ binds at X–H and loses Et as C₂H₆", "what_changes": "the surface", "here": "hydroxylated hexagonal La₂O₃(0001), with 10.0 OH per nm²"}], "method": {"slab": "The slab was cut from the bulk crystal, with 2 layers of five planes, of which the lowest is held. Water was split on it, at places that were sought with the learned potential PET-MAD and ranked in r²SCAN+rVV10. Its top layer is an oxyhydroxide, with one OH in twelve buried. Its back is bare and relaxed. The cell has r²SCAN+rVV10's own lattice constants. The ending has many forms. This is the lowest that a search found in this cell, and an adsorbate may bring about a lower one. For this record DFT relaxed all but the 45 held atoms of the slab's 108 (La₃₆H₁₂O₆₀), in a periodic cell of 11.79 by 11.79 Å at 120° (1.20 nm²) that is 30 Å high.", "dft": "Plane-wave PAW DFT in our DFT code, with a cutoff of 540 eV (around which the plane waves fade out), the Γ point alone, Gaussian smearing of 0.01 eV and a dipole correction. Each gas is one molecule in a box, at the same cutoff. Structures were converged on r²SCAN+rVV10's own forces, to 0.03 eV/Å unless a doubt says otherwise, by our optimiser, in which a learned potential only chooses the next point. Each energy is then a single point with a search for lower electronic states, magnetic ones included. The values in HSE06-D3(BJ), rev-vdW-DF2, RPBE and ωB97M-V are such single points on r²SCAN+rVV10's structures, and not those methods' own minima or saddles. RPBE has no dispersion term, so can put a state that dispersion binds, as it does a large adsorbed molecule, far too high. The values on a finer k-mesh are single points on the same structures. VASP 6.6.1 repeated r²SCAN+rVV10's single points, with its own PAW datasets and a cutoff of 600 eV.", "search": "Paths were searched with the potential PET-MAD (PET-MAD-S 1.6, learned from r²SCAN without spin), with D3(BJ) added. From 32 choices of reacting atoms it relaxed 224 poses with the bonds half made, tried to climb from 32 of them to saddles, and drove the bonds from 20 other starts, and found 49 paths, repeats included. The choices were of these sorts: at an OH bonded to two La, with that group's own hydrogen; at an OH bonded to three La, with that group's own hydrogen; at an OH bonded to three La, with the proton of a neighbour, an OH bonded to two La; at an OH bonded to two La, with the proton of a neighbour, an OH bonded to three La; at an OH bonded to three La, with that group's own hydrogen, from a start that also touches an OH bonded to three La. A second learned potential made 192 further searches for saddles and relaxed 200 poses of the adsorbed gas. The path that is given began as the second potential's proposal. 9 of the lowest paths were then tried in DFT. The record gives one that runs downhill from the gas if there is one, and otherwise the lowest, preferring those without side reactions. Each saddle has a negative curvature in DFT, and was followed down on both sides. A lower path, or another reaction altogether, may exist. Any barrier between the gas and the path's start wasn't searched for in DFT.", "zero_point_terms": "They are harmonic, from the vibrations of 20 atoms at and around the reacting bonds, with all the others held. Each is for r²SCAN+rVV10's own states, and needn't suit a method whose value is between others. None is given for a value whose free molecule isn't wholly among those atoms.", "warnings": "The optimiser's points go through the program's interface for dynamics, which can warn of a trajectory's energy whenever the search jumps to an unrelated structure. A real change of electronic state at a given structure shows against its single point, and is then listed as a doubt."}, "known_errors": ["This sort of step missed our check against measurements. Against 4 measured apparent activation energies, of silanes with silica's OH and of water with Al–CH₃, with zero-point terms added, r²SCAN+rVV10 was off by 0.27 eV on average (31% of their mean size), and too low in 2. On the same structures the error was 0.26 eV (30%) in HSE06-D3(BJ), 0.28 eV (33%) in rev-vdW-DF2, 0.48 eV (56%) in RPBE. Of 5 differences over 0.3 eV between those cases, r²SCAN+rVV10 had the right sign in 3, and was off by 0.45 eV (55%) on average. One reference was measured in supercritical CO₂, and one is our slope through two measured rates. No barrier of a metal precursor, or on a nitride, was checked. As a rough test of energies, one molecule's ligand exchanges in r²SCAN+rVV10 released this share of a whole cycle's measured heat, which includes the film's condensation: 72% for Al₂O₃.", "In 97 random steps of this kind, searched with one potential, a second search with twice the tries found a path more than 0.1 eV lower, or one with no barrier, in 16, where barriers averaged 0.9 eV. Three slower ones hadn't ended, and neither search can find a mechanism that wasn't among its routes.", "On our structures, mostly of non-metals, VASP's single points repeated 133 of r²SCAN+rVV10's barriers to 0.008 eV on average (1% of their mean size), and 159 reaction energies to 0.012 eV (1%). A finer k-mesh moved such values by under 0.01 eV on average (under 1%), and by 0.17 eV at most.", "Energies are electronic ones, extrapolated to no smearing, with no zero-point, thermal or entropy terms and no spin–orbit coupling. They hold for this slab and coverage, and the slab's size wasn't varied for this case."], "reacting_bonds": {"site_and_mechanism": "at an OH bonded to two La, with the proton of a neighbour, an OH bonded to three La", "bonds_to_form": ["H108–C118", "Zn109–O101"], "bonds_to_break": ["O87–H108", "Zn109–C118"]}, "outcome": "One saddle was found on the path.", "values": [{"quantity": "barrier", "definition": "The energy of the saddle less that of the adsorbed complex. The path itself starts 0.21 eV above the latter, and no barrier between those two was calculated.", "eV": {"r²SCAN+rVV10": 0.84, "HSE06-D3(BJ)": 0.92, "rev-vdW-DF2": 0.76, "RPBE": 0.65, "ωB97M-V": 1.02, "r²SCAN+rVV10 on a finer k-mesh": 0.84, "r²SCAN+rVV10 in VASP": 0.84}, "agreement": "The slab's 4 methods with dispersion span 0.26 eV, or 31% of r²SCAN+rVV10's value.", "zero_point_term_to_add_eV": {"r²SCAN+rVV10": -0.09}}, {"quantity": "saddle's energy from the gas", "definition": "The energy of the saddle less that of the reactants apart. It's negative where the saddle lies below the gas's level.", "eV": {"r²SCAN+rVV10": -0.44, "HSE06-D3(BJ)": -0.44, "rev-vdW-DF2": -0.07, "RPBE": 1.13, "ωB97M-V": -0.24, "r²SCAN+rVV10 on a finer k-mesh": -0.43, "r²SCAN+rVV10 in VASP": -0.44}, "agreement": "The slab's 4 methods with dispersion agree on the sign, and span 0.37 eV, or 84% of r²SCAN+rVV10's value. RPBE, without dispersion, has the opposite sign to r²SCAN+rVV10."}, {"quantity": "reverse barrier", "definition": "The energy of the saddle less that of the path's end.", "eV": {"r²SCAN+rVV10": 1.66, "HSE06-D3(BJ)": 1.72, "rev-vdW-DF2": 1.63, "RPBE": 1.85, "ωB97M-V": 1.72, "r²SCAN+rVV10 on a finer k-mesh": 1.65, "r²SCAN+rVV10 in VASP": 1.65}, "agreement": "The slab's 4 methods with dispersion span 0.09 eV, or 5% of r²SCAN+rVV10's value.", "zero_point_term_to_add_eV": {"r²SCAN+rVV10": -0.15}}, {"quantity": "largest rise", "definition": "Each method's own largest rise from one state to a later one, between the reactants and the products, among the states that it calculated. In r²SCAN+rVV10 it's from the adsorbed complex to the saddle.", "eV": {"r²SCAN+rVV10": 0.84, "HSE06-D3(BJ)": 0.92, "rev-vdW-DF2": 0.76, "RPBE": 1.13, "ωB97M-V": 1.02, "r²SCAN+rVV10 on a finer k-mesh": 0.84, "r²SCAN+rVV10 in VASP": 0.84}, "agreement": "The slab's 4 methods with dispersion span 0.26 eV, or 31% of r²SCAN+rVV10's value.", "zero_point_term_to_add_eV": {"r²SCAN+rVV10": -0.09}}, {"quantity": "adsorption energy", "definition": "The energy of the adsorbed complex less that of the reactants apart. It's negative where the gas binds, before it reacts. Only places near the reacting sites were searched.", "eV": {"r²SCAN+rVV10": -1.28, "HSE06-D3(BJ)": -1.36, "rev-vdW-DF2": -0.83, "RPBE": 0.47, "ωB97M-V": -1.26, "r²SCAN+rVV10 on a finer k-mesh": -1.27, "r²SCAN+rVV10 in VASP": -1.28}, "agreement": "The slab's 4 methods with dispersion agree on the sign, and span 0.53 eV, or 41% of r²SCAN+rVV10's value. RPBE, without dispersion, has the opposite sign to r²SCAN+rVV10."}, {"quantity": "reaction energy", "definition": "The energy of the products apart less that of the reactants apart. It's negative where the step releases energy. The surface after was relaxed from this path's end, and may not be in its lowest form.", "eV": {"r²SCAN+rVV10": -1.72, "HSE06-D3(BJ)": -1.74, "rev-vdW-DF2": -1.41, "RPBE": -0.97, "ωB97M-V": -1.58, "r²SCAN+rVV10 on a finer k-mesh": -1.71, "r²SCAN+rVV10 in VASP": -1.71}, "agreement": "The slab's 4 methods with dispersion agree on the sign, and span 0.33 eV, or 19% of r²SCAN+rVV10's value. RPBE, without dispersion, has the same sign as r²SCAN+rVV10."}, {"quantity": "reaction energy before anything leaves", "definition": "The energy of the path's end less that of the reactants apart.", "eV": {"r²SCAN+rVV10": -2.09, "HSE06-D3(BJ)": -2.16, "rev-vdW-DF2": -1.7, "RPBE": -0.72, "ωB97M-V": -1.97, "r²SCAN+rVV10 on a finer k-mesh": -2.08, "r²SCAN+rVV10 in VASP": -2.08}, "agreement": "The slab's 4 methods with dispersion agree on the sign, and span 0.46 eV, or 22% of r²SCAN+rVV10's value. RPBE, without dispersion, has the same sign as r²SCAN+rVV10."}, {"quantity": "desorption energy of what leaves", "definition": "The energy of the products apart less that of the path's end. It includes the surface's relaxation afterwards, and no barrier to it was searched for.", "eV": {"r²SCAN+rVV10": 0.37, "HSE06-D3(BJ)": 0.42, "rev-vdW-DF2": 0.29, "RPBE": -0.25, "ωB97M-V": 0.39, "r²SCAN+rVV10 on a finer k-mesh": 0.37, "r²SCAN+rVV10 in VASP": 0.37}, "agreement": "The slab's 4 methods with dispersion agree on the sign, and span 0.13 eV, or 35% of r²SCAN+rVV10's value. RPBE, without dispersion, has the opposite sign to r²SCAN+rVV10.", "zero_point_term_to_add_eV": {"r²SCAN+rVV10": -0.03}}], "rate_constants": {"about": "log₁₀ of rates in s⁻¹ over one saddle at one site, by harmonic transition-state theory. Each takes its method's energies, and r²SCAN+rVV10's quantum vibrations of the atoms that the zero-point terms cover, with those under 50 cm⁻¹ raised to that. The spread is that of the methods with dispersion. It isn't the whole error, since tunnelling, other paths, anharmonic motion and the other atoms' entropy are left out. None is given where a barrier is too low for the theory, or from a molecule that the method binds by under 3kT. They haven't been checked against measurements, and aren't rates of growth or etching.", "tables": [{"of": "From the adsorbed complex over the saddle. The molecule can desorb instead, so this doesn't rank gases by how readily they react.", "rates": [{"celsius": 100, "log10_per_second": {"r²SCAN+rVV10": 2.1, "HSE06-D3(BJ)": 1.0, "rev-vdW-DF2": 3.1, "RPBE": null, "ωB97M-V": -0.3}, "spread_in_decades": 3.4}, {"celsius": 200, "log10_per_second": {"r²SCAN+rVV10": 4.2, "HSE06-D3(BJ)": 3.4, "rev-vdW-DF2": 5.0, "RPBE": null, "ωB97M-V": 2.3}, "spread_in_decades": 2.7}, {"celsius": 300, "log10_per_second": {"r²SCAN+rVV10": 5.6, "HSE06-D3(BJ)": 4.9, "rev-vdW-DF2": 6.2, "RPBE": null, "ωB97M-V": 4.0}, "spread_in_decades": 2.2}, {"celsius": 400, "log10_per_second": {"r²SCAN+rVV10": 6.5, "HSE06-D3(BJ)": 5.9, "rev-vdW-DF2": 7.1, "RPBE": null, "ωB97M-V": 5.2}, "spread_in_decades": 1.9}]}, {"of": "Backwards from the path's end over the saddle. The molecule can desorb instead, so this doesn't rank gases by how readily they react.", "rates": [{"celsius": 100, "log10_per_second": {"r²SCAN+rVV10": -8.7, "HSE06-D3(BJ)": -9.6, "rev-vdW-DF2": -8.4, "RPBE": null, "ωB97M-V": -9.7}, "spread_in_decades": 1.3}, {"celsius": 200, "log10_per_second": {"r²SCAN+rVV10": -4.5, "HSE06-D3(BJ)": -5.1, "rev-vdW-DF2": -4.2, "RPBE": null, "ωB97M-V": -5.2}, "spread_in_decades": 1.0}, {"celsius": 300, "log10_per_second": {"r²SCAN+rVV10": -1.7, "HSE06-D3(BJ)": -2.2, "rev-vdW-DF2": -1.5, "RPBE": null, "ωB97M-V": -2.3}, "spread_in_decades": 0.8}, {"celsius": 400, "log10_per_second": {"r²SCAN+rVV10": 0.3, "HSE06-D3(BJ)": -0.2, "rev-vdW-DF2": 0.5, "RPBE": null, "ωB97M-V": -0.2}, "spread_in_decades": 0.7}]}]}, "notes": ["A separate search over sites and conformers found no product of this equation alone that lies more than 0.05 eV below this path's."], "states": {"about": "All of these are r²SCAN+rVV10's, unless a key names another method. An atom's number is its place in the cell, and a bonded neighbour is any atom within about 1.3 times the sum of the covalent radii, which at a saddle can be a mere contact. Energies count from the surface before the step, with any arriving gas far away. An imaginary wavenumber is from DFT's curvature along a direction that the optimiser's model gave, so its size is a lower limit. Stiff vibrations are the harmonic ones above 1300 cm⁻¹, of the atoms around the reacting bonds alone. A slab's gap and edges are those of the whole thin slab at its k-points, surface states and underside included, so they aren't the material's own. Where a molecule has no bound empty level, its LUMO is a state of its box. The dipole is the whole cell's, and is positive where its positive end is on top.", "in_order": [{"state": "the surface before the step", "is": "a minimum", "lengths_Å": {"O87–H108": 0.96}, "stiff_vibrations_per_cm": [3016, 3822, 3828], "bonded_neighbours_Å": {"O87": "H108 0.96, La78 2.47, La79 2.52, La75 2.63", "O101": "H104 0.96, La80 2.48, La78 2.50", "H108": "O87 0.96"}, "bader_charges_e": {"O87": -1.29, "O101": -1.28, "H108": 0.53}, "gap_eV": {"r²SCAN+rVV10": 3.76, "HSE06-D3(BJ)": 4.39}, "band_edges_from_the_vacuum_eV": {"r²SCAN+rVV10": {"highest_filled": -4.61, "lowest_empty": -0.85}, "HSE06-D3(BJ)": {"highest_filled": -5.22, "lowest_empty": -0.83}}, "dipole_e_Å": 0.69}, {"state": "the arriving gas", "is": "a molecule of ZnC₄H₁₀", "lengths_Å": {"Zn109–C118": 1.93}, "bonded_neighbours_Å": {"Zn109": "C118 1.93, C111 1.93", "C118": "H122 1.10, H123 1.10, C117 1.53, Zn109 1.93"}, "bader_charges_e": {"Zn109": 0.78, "C118": -0.31}, "homo_lumo_gap_eV": {"r²SCAN+rVV10": 5.15, "HSE06-D3(BJ)": 5.59}}, {"state": "the adsorbed complex", "is": "a minimum off the path, the lowest that was found with the gas whole, which may lie at another site", "energy_eV": -1.28, "lengths_Å": {"Zn109–C118": 2.0, "Zn109–O93": 2.11, "Zn109–O90": 2.21}, "bonded_neighbours_Å": {"O90": "H99 0.98, Zn109 2.21, La73 2.57, La78 2.58, La81 2.68", "O93": "H96 0.97, Zn109 2.11, La74 2.54, La78 2.58", "Zn109": "C118 2.00, C111 2.03, O93 2.11, O90 2.21", "C118": "H122 1.10, H123 1.10, C117 1.54, Zn109 2.00"}, "bader_charges_e": {"O90": -1.32, "O93": -1.29, "Zn109": 0.95, "C118": -0.29, "sum over the atoms from the gas": -0.1}, "gap_eV": {"r²SCAN+rVV10": 3.66, "HSE06-D3(BJ)": 4.27}, "dipole_e_Å": 0.29, "other_bonds_since_the_reactants": "La75–O101, La81–H115, O90–Zn109 and O93–Zn109 formed"}, {"state": "the path's start", "is": "a minimum", "energy_eV": -1.07, "lengths_Å": {"H108–C118": 3.19, "Zn109–O101": 2.15, "O87–H108": 0.96, "Zn109–C118": 2.03}, "other_bonds_since_the_reactants": "O93–Zn109 formed"}, {"state": "the saddle", "is": "a saddle", "energy_eV": -0.44, "lengths_Å": {"H108–C118": 1.54, "Zn109–O101": 1.98, "O87–H108": 1.16, "Zn109–C118": 2.52}, "angles_deg": {"O87–H108–C118": 165, "Zn109–C118–H108": 82, "C118–Zn109–O101": 98}, "imaginary_wavenumber_per_cm": 857, "bonded_neighbours_Å": {"O87": "H108 1.16, La78 2.41, La79 2.47, La75 2.50", "O101": "H104 0.96, Zn109 1.98, La80 2.48, La78 2.63", "H108": "O87 1.16, La78 2.67", "Zn109": "C111 1.95, O93 1.97, O101 1.98", "C118": "H123 1.10, H122 1.11, C117 1.53"}, "bader_charges_e": {"O87": -1.33, "O101": -1.27, "H108": 0.48, "Zn109": 1.04, "C118": -0.35}, "gap_eV": {"r²SCAN+rVV10": 3.24, "HSE06-D3(BJ)": 3.83}, "dipole_e_Å": 0.12, "other_bonds_since_the_reactants": "O93–Zn109 formed"}, {"state": "the path's end", "is": "a minimum", "energy_eV": -2.09, "lengths_Å": {"H108–C118": 1.09, "Zn109–O101": 2.03, "O87–H108": 2.82, "Zn109–C118": 4.43}, "bonded_neighbours_Å": {"O87": "La78 2.28, La75 2.34, La79 2.37", "O101": "H104 0.96, Zn109 2.03, La80 2.49, La78 2.60", "H108": "C118 1.09", "Zn109": "C111 1.97, O93 1.99, O101 2.03, O88 2.10", "C118": "H123 1.09, H108 1.09, H122 1.09, C117 1.52"}, "bader_charges_e": {"O87": -1.34, "O101": -1.28, "H108": 0.0, "Zn109": 1.08, "C118": 0.05}, "gap_eV": {"r²SCAN+rVV10": 3.73, "HSE06-D3(BJ)": 4.39}, "dipole_e_Å": 0.38, "other_bonds_since_the_reactants": "O88–Zn109 and O93–Zn109 formed"}, {"state": "the surface after the step", "is": "a minimum", "lengths_Å": {"Zn109–O101": 2.04}, "stiff_vibrations_per_cm": [1452, 2991, 3003, 3038, 3839], "bonded_neighbours_Å": {"O87": "La78 2.28, La75 2.35, La79 2.37", "O101": "H104 0.96, Zn109 2.04, La80 2.49, La78 2.59", "Zn109": "C111 1.97, O93 1.99, O101 2.04, O88 2.10"}, "bader_charges_e": {"O87": -1.35, "O101": -1.28, "Zn109": 1.08}, "gap_eV": {"r²SCAN+rVV10": 3.69, "HSE06-D3(BJ)": 4.35}, "band_edges_from_the_vacuum_eV": {"r²SCAN+rVV10": {"highest_filled": -5.02, "lowest_empty": -1.33}, "HSE06-D3(BJ)": {"highest_filled": -5.62, "lowest_empty": -1.27}}, "dipole_e_Å": 0.35, "other_bonds_since_the_reactants": "O88–Zn109 and O93–Zn109 formed, and La80–O88 parted"}, {"state": "the leaving gas", "is": "a molecule of C₂H₆", "lengths_Å": {"H108–C118": 1.09}, "bonded_neighbours_Å": {"H108": "C118 1.09", "C118": "H122 1.09, H123 1.09, H108 1.09, C117 1.52"}, "bader_charges_e": {"H108": -0.02, "C118": 0.06}, "homo_lumo_gap_eV": {"r²SCAN+rVV10": 8.37, "HSE06-D3(BJ)": 8.77}}]}, "structures": {"about": "Positions in Å of the reacting groups and the atoms that hold them, with the vacuum along +z. The slab is periodic in its plane, so two bonded atoms may be printed a cell apart. The minima and saddles are r²SCAN+rVV10's.", "the path's start": "La75 2.01 1.38 15.73; La78 5.89 0.78 15.77; La79 3.70 4.66 15.82; La80 3.83 -2.22 15.94; O87 4.22 2.36 16.63; O88 5.90 -3.28 17.26; O93 7.25 -0.52 17.54; O101 4.51 -0.36 17.52; H104 3.63 -0.11 17.83; H108 4.23 2.28 17.59; Zn109 5.88 -0.25 19.18; C110 4.02 -2.43 20.01; C111 5.45 -1.90 20.22; H112 3.76 -3.27 20.67; H113 3.28 -1.64 20.19; H114 3.87 -2.77 18.98; H115 6.16 -2.73 20.07; H116 5.57 -1.64 21.28; C117 5.55 2.88 19.60; C118 6.38 1.61 19.84; H119 4.48 2.69 19.76; H120 5.82 3.71 20.26; H121 5.66 3.25 18.57; H122 7.44 1.83 19.60; H123 6.42 1.45 20.93", "the saddle": "La75 2.05 1.40 15.77; La78 5.83 0.82 15.70; La79 3.74 4.56 15.94; La80 3.82 -2.22 15.87; O87 4.19 2.27 16.71; O88 5.89 -3.29 17.29; O93 7.18 -0.37 17.61; O101 4.47 -0.50 17.53; H104 3.64 -0.09 17.78; H108 4.73 2.15 17.74; Zn109 5.77 -0.10 18.97; C110 3.90 -0.91 20.98; C111 5.40 -0.64 20.81; H112 3.63 -1.22 22.00; H113 3.30 -0.03 20.74; H114 3.56 -1.71 20.31; H115 5.97 -1.53 21.09; H116 5.71 0.15 21.51; C117 5.35 3.91 18.88; C118 5.44 2.39 19.09; H119 4.31 4.22 18.77; H120 5.76 4.52 19.70; H121 5.87 4.24 17.96; H122 6.47 2.18 19.42; H123 4.82 2.14 19.95", "the path's end": "La75 2.05 1.38 15.77; La78 5.76 0.87 15.88; La79 3.72 4.51 15.90; La80 3.70 -2.14 15.75; O87 4.07 2.26 16.55; O88 6.20 -3.27 17.52; O93 7.20 -0.47 17.62; O101 4.46 -0.62 17.56; H104 3.86 -0.10 18.10; H108 5.49 1.99 18.97; Zn109 5.89 -1.54 18.67; C110 4.06 -2.79 20.47; C111 5.39 -2.03 20.51; H112 3.73 -3.13 21.46; H113 3.26 -2.17 20.06; H114 4.13 -3.68 19.83; H115 6.16 -2.65 20.97; H116 5.30 -1.15 21.15; C117 5.45 4.15 19.08; C118 5.84 2.79 19.63; H119 4.37 4.24 19.00; H120 5.81 4.97 19.71; H121 5.87 4.31 18.07; H122 6.93 2.69 19.74; H123 5.40 2.62 20.62"}, "run_times": ["search for the step's paths with the learned potential PET-MAD and D3(BJ) (123 atoms): 4,149 s on 16 vCPUs (Intel Xeon).", "first guesses at the step's saddles with the learned potential PET-MAD and D3(BJ) (123 atoms): 566 s on 16 vCPUs (AMD EPYC).", "searches for saddles and their ends with a learned potential, and not DFT, 3 runs (123 atoms): 33 to 358 s each on one shared H100.", "relaxations with a learned potential, and not DFT, 2 runs (115 to 123 atoms): 21 to 33 s each on one shared H100.", "checks of the proposed structures with the learned potential PET-MAD and D3(BJ), 2 runs (123 atoms): 54 to 300 s each on 8 vCPUs (Intel Xeon).", "r²SCAN+rVV10 relaxation in our DFT code, with the learned potential PET-MAD choosing the steps, 10 runs (108 to 123 atoms): 58 to 146 s each on 16 vCPUs (AMD EPYC, Intel Xeon).", "r²SCAN+rVV10 single point in our DFT code, with a search for lower electronic states, 14 runs (108 to 123 atoms): 65 to 324 s each on 16 vCPUs (AMD EPYC, Intel Xeon, Intel Xeon 6975P-C).", "r²SCAN+rVV10 relaxation of a molecule in our DFT code, with the learned potential PET-MAD choosing the steps, 3 runs (8 to 15 atoms): 23 to 68 s each on 8 vCPUs (AMD EPYC, Intel Xeon).", "r²SCAN+rVV10 single point of a molecule in our DFT code, with a search for lower electronic states, 5 runs (8 to 15 atoms): 26 to 74 s each on 8 vCPUs (AMD EPYC, AMD EPYC 9755, Intel Xeon).", "r²SCAN+rVV10 search for saddles and their ends in our DFT code, with the learned potential PET-MAD choosing the steps (123 atoms): 1,394 s on 16 vCPUs (AMD EPYC).", "search for the lowest product with the learned potential PET-MAD and D3(BJ) (123 atoms): 353 s on 16 vCPUs (Intel Xeon).", "rev-vdW-DF2 single point of a molecule in our DFT code, with a search for lower electronic states, 2 runs (8 to 15 atoms): 21 to 22 s each on 8 vCPUs (AMD EPYC, Intel Xeon).", "RPBE single point of a molecule in our DFT code, with a search for lower electronic states, 2 runs (8 to 15 atoms): 12 to 13 s each on 8 vCPUs (AMD EPYC).", "HSE06-D3(BJ) single point of a molecule in our DFT code, with a search for lower electronic states, 2 runs (8 to 15 atoms): 21 to 31 s each on 8 vCPUs (AMD EPYC).", "ωB97M-V single point of a molecule in our DFT code, with a search for lower electronic states, 2 runs (8 to 15 atoms): 64 to 85 s each on 8 vCPUs (AMD EPYC).", "rev-vdW-DF2 single point in our DFT code, with a search for lower electronic states (108 atoms): 65 s on 16 vCPUs (AMD EPYC).", "RPBE single point in our DFT code, with a search for lower electronic states (108 atoms): 53 s on 16 vCPUs (AMD EPYC).", "HSE06-D3(BJ) single point in our DFT code, with a search for lower electronic states (108 atoms): 20 s on one H200.", "ωB97M-V single point in our DFT code, with a search for lower electronic states (108 atoms): 35 s on one H200.", "rev-vdW-DF2 single points on 4 structures in our DFT code, with a search for lower electronic states (123 atoms): 770 s on 16 vCPUs (Intel Xeon).", "RPBE single points on 4 structures in our DFT code, with a search for lower electronic states (123 atoms): 227 s on 16 vCPUs (AMD EPYC).", "HSE06-D3(BJ) single points on 4 structures in our DFT code, with a search for lower electronic states (123 atoms): 76 s on one H100.", "ωB97M-V single points on 4 structures in our DFT code, with a search for lower electronic states (123 atoms): 151 s on one H100.", "r²SCAN+rVV10 single points on 4 structures in our DFT code, with a search for lower electronic states (123 atoms): 1,025 s on 16 vCPUs (AMD EPYC).", "r²SCAN+rVV10 force constants by finite differences in our DFT code, 5 runs (108 to 123 atoms): 819 to 1,751 s each on 16 vCPUs (AMD EPYC, Intel Xeon).", "r²SCAN+rVV10 force constants by finite differences in our DFT code, 2 runs (8 to 15 atoms): 139 to 362 s each on 8 vCPUs (AMD EPYC)."]}